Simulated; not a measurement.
{"material": "amorphous SiO₂/largely crystalline HfO₂ with an oxide layer of 50% Nb and 50% Ta", "family": "dipole layers between amorphous silica and largely crystalline hafnia", "design": {"dopant": "Nb", "codopant": "Ta", "share": 50}, "added_cations_1e14_per_cm2": {"Nb": 3.63, "Ta": 3.63}, "method": "Learned potentials made this structure. NEP89 quenched the two films, and PET-MAD relaxed them, and then, with every mass set to 25 u, melted the middle of the stack at 5000 K, held it at 3200 K for 4.5 ps, cooled it to 1400 K in 9 ps and then to 100 K, and relaxed it. r²SCAN at 500 eV (PAW, Γ point, dipole correction) then relaxed it for up to 12 steps, towards 0.12 eV/Å. Atoms tagged 0 stayed where the potentials put them, and those tagged 2 moved as one body. The undoped stacks' and crystalline oxides' values were calculated beforehand in the DFT code, with the same PAW files. A threshold shift is the vacuum step of a blank, which is the same stack with a layer of HfO₂, less this stack's.", "check_against_measurements": "This method missed its check: for six elements, differences between mean shifts were 0.32 V off, where 0.25 was allowed and predicting no change gives 0.44. That supports a large change's direction, and not its size. The other quantities are unchecked. No measured shift was compared for Nb.", "limits": "There is no silicon channel, gate metal or fixed charge, and the layer was put at the interface by hand. The potentials have no explicit long-range electrostatics. PET-MAD's energies favour large dipoles more than r²SCAN's do, so it probably exaggerates differences between layers. The slab's free faces can set its gap. The melt's height is fixed by an assumed volume for each oxide, which the added thickness mostly repeats.", "note": "This is one small glass. Its step scatters from glass to glass by 0.6 to 1.2 V, depending on the layer, so only the mean of many is a prediction. A state's shares are as the DFT code divides it among the atoms, and another division would give other shares.", "zero_of_the_shifts": "The blank only adds HfO₂ to HfO₂, which should shift nothing, yet its vacuum step lies 0.26 ± 0.05 V from that of the stack with no layer, for an unknown cause. So the zero of these shifts is unsure by about that much, and those from the blank were mostly more negative than the measured ones. This layer's mean shift is negative from the blank and positive from the stack with no layer, so the calculation doesn't show which way it moves a threshold.", "threshold_shift_of_all_cells_V": {"mean": -0.201, "standard_error": 0.067, "cells": 128, "mean_from_the_stack_with_no_layer": 0.063}, "r2SCAN": {"vacuum_step_hafnia_less_silica_eV": -1.123, "slab_gap_eV": 3.09, "highest_filled_state_shares": {"O": 0.94, "Si": 0.0, "Hf": 0.05, "Ta": 0.01, "Nb": 0.0}, "lowest_empty_state_shares": {"O": 0.32, "Si": 0.01, "Hf": 0.03, "Ta": 0.17, "Nb": 0.47}, "threshold_shift_V": 0.172, "largest_force_left_eV_per_angstrom": 0.111, "dopants": {"Nb": {"effective_coordination_number": 4.91, "oxygen_bond_angstrom": 1.939, "share_of_its_oxygens_on_Si": 0.25, "share_of_its_oxygens_on_Hf": 0.55}, "Ta": {"effective_coordination_number": 4.89, "oxygen_bond_angstrom": 1.92, "share_of_its_oxygens_on_Si": 0.22, "share_of_its_oxygens_on_Hf": 0.56}}, "Si_O_Si_bridges": 43, "oxygens_on_one_Si": 10, "O_O_bonds": 0}, "structure_from_the_learned_potentials": {"cell_angstrom": [10.5, 10.5, 30.0], "elements": "O O O O Si O O Si O O O Si O O Si O O Si O O O O O O O O O O Si O Si O Si O O Si O Si O O O O Si O Si O O Si O O Si Si Si O O Si O O O O O Si Si O Si Si O Si Si Si O O O O O O O O O O Hf Hf Hf Hf Hf O Hf O O Hf Hf O O O O O O O O Hf O O O Hf Hf O Hf O O Hf Hf O Hf O O Hf O O O O O O Hf O O Hf Hf Hf O O Hf Hf Hf O Hf O O O O O O O O O O Ta Ta O O O O O Ta O O Nb O O O O Nb O O Nb O O O Ta O O Nb O", "tags": "0100001010110000100011001011011001110111011010101010100011111110001101102121212122212111221212222211221212211112222121111221121121112222111112211111111111111111111111111111", "positions_angstrom": [[1.927, 1.31, 7.764], [8.332, 7.722, 13.9], [3.949, 4.829, 5.992], [0.362, 1.265, 5.643], [1.901, 1.433, 6.131], [4.692, 8.739, 5.508], [7.79, 3.948, 17.238], [2.369, 4.428, 6.122], [10.472, 1.644, 12.859], [0.579, 6.617, 7.566], [0.072, 6.192, 11.963], [6.194, 5.5, 11.198], [9.398, 4.539, 7.344], [5.057, 4.369, 8.193], [8.849, 8.543, 6.188], [2.846, 0.21, 5.616], [0.861, 8.385, 12.741], [0.757, 1.27, 8.88], [10.086, 7.746, 5.467], [2.122, 8.178, 5.987], [9.2, 9.756, 12.481], [9.566, 3.714, 11.55], [7.41, 8.107, 5.555], [7.438, 3.297, 8.569], [4.831, 0.96, 12.314], [5.612, 6.641, 6.802], [4.666, 7.847, 9.509], [2.417, 7.276, 10.956], [5.364, 5.053, 6.762], [1.622, 4.227, 11.991], [3.858, 1.216, 13.582], [6.166, 9.104, 7.627], [8.04, 3.655, 7.092], [2.799, 2.294, 13.067], [0.298, 4.974, 9.673], [9.79, 8.933, 9.084], [9.86, 1.13, 8.076], [9.914, 2.138, 11.435], [7.433, 0.396, 15.849], [0.61, 2.044, 10.268], [2.357, 2.89, 5.569], [8.5, 9.522, 9.873], [7.306, 6.43, 13.829], [6.804, 4.389, 6.281], [2.185, 3.721, 13.424], [1.598, 4.3, 7.578], [4.353, 8.889, 11.835], [5.981, 8.136, 6.319], [6.783, 9.908, 11.774], [1.528, 5.65, 5.368], [5.243, 10.19, 11.431], [9.491, 1.085, 6.488], [6.29, 4.211, 9.262], [8.904, 10.156, 6.037], [3.611, 9.394, 7.814], [0.962, 7.053, 6.049], [5.864, 3.898, 10.823], [10.444, 7.826, 10.085], [7.177, 7.505, 16.414], [0.571, 10.028, 9.165], [6.817, 5.734, 9.687], [8.261, 10.255, 11.277], [4.018, 7.559, 10.964], [8.875, 8.168, 7.762], [4.966, 9.235, 8.705], [0.256, 5.11, 8.082], [4.799, 6.258, 11.523], [0.265, 4.759, 11.274], [3.306, 9.262, 6.215], [0.862, 7.488, 11.363], [5.136, 10.414, 9.809], [8.444, 2.309, 6.268], [2.535, 6.605, 24.57], [2.589, 0.088, 20.946], [2.531, 1.355, 24.573], [3.824, 0.488, 18.658], [6.033, 9.045, 24.629], [9.563, 5.488, 21.003], [4.28, 1.395, 22.619], [4.25, 8.187, 19.147], [9.534, 5.234, 23.099], [4.283, 2.648, 24.203], [0.784, 7.897, 24.2], [7.985, 2.002, 20.598], [7.782, 7.898, 24.2], [8.188, 1.165, 18.794], [0.664, 6.706, 20.413], [9.361, 0.139, 20.952], [7.782, 1.398, 22.618], [0.784, 2.647, 24.201], [0.697, 1.338, 20.483], [2.534, 9.045, 24.632], [7.133, 5.906, 18.561], [0.785, 4.119, 22.812], [0.779, 1.396, 22.617], [2.534, 3.796, 24.63], [9.532, 6.602, 24.571], [7.78, 6.647, 22.616], [5.732, 6.594, 14.213], [4.247, 1.36, 20.445], [6.032, 6.604, 24.571], [9.534, 3.793, 24.624], [6.108, 0.751, 20.885], [2.536, 10.484, 23.104], [2.611, 9.244, 19.257], [6.033, 1.355, 24.573], [6.033, 5.234, 23.1], [4.353, 5.407, 18.879], [9.428, 7.829, 20.102], [7.785, 6.484, 20.499], [7.988, 1.959, 16.954], [7.783, 9.37, 22.813], [6.033, 10.484, 23.103], [9.534, 9.042, 24.624], [6.034, 3.796, 24.627], [8.31, 9.467, 19.583], [4.281, 6.645, 22.614], [8.583, 1.332, 11.038], [8.956, 9.346, 17.552], [1.21, 5.547, 18.695], [5.942, 5.712, 21.026], [4.283, 4.118, 22.813], [4.283, 7.896, 24.201], [0.918, 7.987, 18.673], [5.021, 9.651, 16.182], [7.784, 2.648, 24.201], [0.346, 10.052, 16.964], [3.911, 1.675, 16.944], [4.283, 9.368, 22.814], [3.502, 7.689, 14.812], [4.195, 6.738, 20.475], [2.71, 4.168, 19.14], [9.535, 10.483, 23.101], [0.787, 9.37, 22.814], [2.534, 5.233, 23.1], [7.783, 4.12, 22.812], [9.819, 2.705, 20.489], [2.331, 7.899, 20.761], [4.599, 3.129, 19.604], [0.879, 0.137, 18.825], [9.797, 6.069, 17.006], [9.534, 1.351, 24.573], [0.782, 6.644, 22.616], [2.579, 5.384, 20.919], [3.352, 4.69, 14.043], [8.0, 5.792, 16.766], [9.945, 8.763, 13.914], [7.934, 5.391, 14.899], [8.678, 2.643, 14.919], [6.536, 9.727, 18.443], [1.014, 3.495, 14.561], [4.487, 1.674, 14.988], [1.086, 6.875, 17.118], [0.211, 8.042, 15.639], [10.085, 1.51, 16.709], [5.919, 4.144, 18.501], [3.093, 10.276, 13.823], [5.856, 2.445, 17.444], [5.34, 5.126, 16.467], [2.284, 0.505, 16.262], [10.307, 2.002, 14.751], [6.981, 8.259, 20.404], [2.24, 2.571, 20.245], [3.343, 9.402, 15.468], [2.9, 3.238, 17.375], [2.551, 6.008, 16.393], [2.206, 8.707, 16.967], [6.912, 9.347, 16.759], [7.293, 5.827, 12.325], [7.094, 3.598, 19.829], [4.226, 5.881, 15.224], [10.314, 10.399, 14.854]]}, "structure_after_r2SCAN": {"cell_angstrom": [10.5, 10.5, 30.0], "elements": "O O O O Si O O Si O O O Si O O Si O O Si O O O O O O O O O O Si O Si O Si O O Si O Si O O O O Si O Si O O Si O O Si Si Si O O Si O O O O O Si Si O Si Si O Si Si Si O O O O O O O O O O Hf Hf Hf Hf Hf O Hf O O Hf Hf O O O O O O O O Hf O O O Hf Hf O Hf O O Hf Hf O Hf O O Hf O O O O O O Hf O O Hf Hf Hf O O Hf Hf Hf O Hf O O O O O O O O O O Ta Ta O O O O O Ta O O Nb O O O O Nb O O Nb O O O Ta O O Nb O", "tags": "0100001010110000100011001011011001110111011010101010100011111110001101102121212122212111221212222211221212211112222121111221121121112222111112211111111111111111111111111111", "positions_angstrom": [[1.927, 1.31, 7.764], [8.338, 7.702, 13.863], [3.949, 4.829, 5.992], [0.362, 1.265, 5.643], [1.901, 1.433, 6.131], [4.692, 8.739, 5.508], [7.764, 3.937, 17.187], [2.369, 4.428, 6.122], [10.494, 1.615, 12.84], [0.579, 6.617, 7.566], [0.071, 6.217, 11.942], [6.186, 5.482, 11.196], [9.398, 4.539, 7.344], [5.057, 4.369, 8.193], [8.849, 8.543, 6.188], [2.846, 0.21, 5.616], [0.889, 8.417, 12.689], [0.757, 1.27, 8.88], [10.086, 7.746, 5.467], [2.122, 8.178, 5.987], [9.207, 9.737, 12.424], [9.586, 3.722, 11.568], [7.41, 8.107, 5.555], [7.438, 3.297, 8.569], [4.816, 0.966, 12.279], [5.612, 6.641, 6.802], [4.684, 7.842, 9.496], [2.427, 7.274, 10.916], [5.364, 5.053, 6.762], [1.643, 4.272, 11.974], [3.819, 1.204, 13.53], [6.166, 9.104, 7.627], [8.04, 3.655, 7.092], [2.776, 2.29, 13.002], [0.296, 4.97, 9.669], [9.788, 8.943, 9.076], [9.86, 1.13, 8.076], [9.927, 2.144, 11.436], [7.363, 0.429, 15.766], [0.617, 2.05, 10.262], [2.357, 2.89, 5.569], [8.498, 9.548, 9.844], [7.302, 6.418, 13.816], [6.804, 4.389, 6.281], [2.192, 3.72, 13.393], [1.598, 4.3, 7.578], [4.372, 8.877, 11.816], [5.981, 8.136, 6.319], [6.783, 9.933, 11.754], [1.528, 5.65, 5.368], [5.24, 10.191, 11.414], [9.491, 1.085, 6.488], [6.288, 4.205, 9.26], [8.904, 10.156, 6.037], [3.611, 9.394, 7.814], [0.962, 7.053, 6.049], [5.851, 3.887, 10.812], [10.45, 7.826, 10.057], [7.205, 7.484, 16.335], [0.573, 10.033, 9.163], [6.812, 5.725, 9.687], [8.258, 10.275, 11.25], [4.028, 7.55, 10.946], [8.875, 8.168, 7.762], [4.966, 9.235, 8.705], [0.256, 5.11, 8.082], [4.792, 6.243, 11.508], [0.271, 4.775, 11.271], [3.306, 9.262, 6.215], [0.878, 7.501, 11.33], [5.123, 10.419, 9.797], [8.444, 2.309, 6.268], [2.459, 6.644, 24.508], [2.524, 0.106, 20.886], [2.454, 1.395, 24.51], [3.774, 0.493, 18.598], [5.956, 9.084, 24.566], [9.499, 5.531, 20.935], [4.204, 1.435, 22.556], [4.197, 8.198, 19.113], [9.457, 5.273, 23.036], [4.207, 2.688, 24.14], [0.708, 7.937, 24.138], [7.914, 2.024, 20.527], [7.705, 7.937, 24.138], [8.095, 1.171, 18.728], [0.588, 6.729, 20.334], [9.287, 0.156, 20.881], [7.706, 1.437, 22.555], [0.707, 2.687, 24.139], [0.633, 1.354, 20.42], [2.457, 9.085, 24.57], [7.107, 5.913, 18.5], [0.708, 4.158, 22.75], [0.703, 1.436, 22.554], [2.457, 3.836, 24.568], [9.455, 6.641, 24.508], [7.704, 6.687, 22.553], [5.729, 6.624, 14.189], [4.178, 1.377, 20.384], [5.955, 6.644, 24.508], [9.457, 3.833, 24.561], [6.036, 0.767, 20.816], [2.459, 10.523, 23.041], [2.566, 9.25, 19.197], [5.956, 1.395, 24.51], [5.956, 5.274, 23.037], [4.304, 5.414, 18.819], [9.363, 7.853, 19.989], [7.712, 6.527, 20.434], [7.946, 1.959, 16.88], [7.706, 9.41, 22.75], [5.957, 10.524, 23.04], [9.457, 9.081, 24.561], [5.957, 3.835, 24.565], [8.241, 9.49, 19.502], [4.204, 6.685, 22.551], [8.586, 1.352, 11.038], [8.918, 9.366, 17.458], [1.175, 5.567, 18.638], [5.879, 5.734, 20.961], [4.206, 4.158, 22.751], [4.206, 7.936, 24.138], [0.847, 8.011, 18.577], [5.027, 9.542, 16.04], [7.707, 2.688, 24.139], [0.336, 10.036, 16.904], [3.851, 1.682, 16.899], [4.207, 9.408, 22.751], [3.438, 7.652, 14.697], [4.129, 6.74, 20.421], [2.662, 4.176, 19.077], [9.458, 10.523, 23.038], [0.71, 9.41, 22.752], [2.457, 5.273, 23.038], [7.706, 4.16, 22.749], [9.748, 2.707, 20.417], [2.246, 7.913, 20.692], [4.538, 3.124, 19.517], [0.826, 0.146, 18.762], [9.809, 6.05, 16.914], [9.457, 1.391, 24.511], [0.706, 6.684, 22.554], [2.518, 5.392, 20.85], [3.382, 4.661, 14.01], [8.006, 5.782, 16.716], [9.95, 8.753, 13.853], [7.915, 5.349, 14.861], [8.69, 2.66, 14.857], [6.475, 9.685, 18.323], [1.023, 3.502, 14.526], [4.425, 1.642, 14.95], [1.095, 6.875, 17.057], [0.256, 8.036, 15.572], [10.051, 1.492, 16.662], [5.869, 4.162, 18.415], [3.056, 10.27, 13.752], [5.796, 2.461, 17.359], [5.341, 5.13, 16.433], [2.247, 0.474, 16.181], [10.31, 2.005, 14.727], [6.917, 8.303, 20.356], [2.173, 2.583, 20.174], [3.322, 9.362, 15.386], [2.819, 3.228, 17.316], [2.594, 6.01, 16.371], [2.241, 8.687, 16.934], [6.923, 9.336, 16.655], [7.286, 5.794, 12.317], [7.036, 3.62, 19.756], [4.222, 5.884, 15.179], [10.257, 10.383, 14.815]]}, "run_times": ["melt and quench of 2 cells with the learned potential PET-MAD, 64 runs (172 atoms): 2,566 to 5,999 s each on 4 vCPUs (AMD EPYC, Intel Xeon).", "r²SCAN relaxation, 128 runs (172 atoms): 135 to 1,030 s each on 16 vCPUs (AMD EPYC, Intel Xeon).", "HSE06 single point, 4 runs (172 atoms): 442 to 1,088 s each on 16 vCPUs (AMD EPYC, Intel Xeon)."]}